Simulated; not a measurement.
{"formula": "CrVO4", "space_group": "C2/m", "property": "orbital make-up of the electronic states", "method": {"name": "r²SCAN+U (U = 1 eV on Cr and 1 eV on V), with Löwdin's projections of the states", "program": "our DFT code", "known_error": "In our tests on eleven compounds of Cr to Ni, VASP's U, which acts on other orbitals than our DFT code's, gave the d states 1 to 9 points more of the valence edge, in one made the lowest empty state another band's, and moved the d states' centre up by up to 0.4 eV and the anion's p down by up to 0.6 in the five where those were compared, while another choice of orbitals often changes a share by 10 to 60% of itself."}, "notes": ["Our DFT code projects the states on free atoms' orbitals, made orthogonal by Löwdin's method, and our own script averages over energy, so counts and shares are approximate.", "A shell's centre is the mean energy of the middle 80% of its filled states, over all its element's atoms, and its marks are the means around their 10% and 90% points. Its count includes its share of the bonds, so a formally empty shell has one too.", "What a shell has below the lowest energy that is counted, as in the 2s bands of N, O and F, is left out, so its count can be short.", "Energies are from the valence-band top, and states are counted down to −12 eV. A shell may have gaps between its marks, so its centre is a mean and needn't be a level. Weight in a distant band can pull a mark far out, and the centre too.", "The U lowers the filled states of the shell that it acts on and raises the empty ones, so these figures depend on its size.", "The shares of the highest filled and the lowest empty state are means over any states that are degenerate with them. Those within 0.3 eV can differ, since a flatter band nearby can outweigh that state.", "The rest of the states lies in shells that aren't named, such as most elements' outer s, or in no orbital, as between the atoms. Most metals' empty p shells aren't projected on, so their neighbours' counts and shares take in part of that weight.", "The remaining notes are on the crystal's structure and ground state.", "A crystal with this formula and space group has been made, but this one began from another, predicted structure, and needn't have the same arrangement of atoms.", "In our tests on oxides, the gap in r²SCAN with a U missed measured ones by 0.5 eV on average, and was about as often too wide as too narrow.", "r²SCAN+U can choose the wrong magnetic order, or give one to a crystal that really has none."], "structure": {"cell": {"a": 11.87, "b": 3.737, "c": 6.426, "beta": 107.59}, "sites": [["Cr", "4i", 0.2058, 0, 0.313], ["V", "4i", 0.1014, 0, 0.7297], ["O", "4i", 0.0488, 0, 0.3473], ["O", "4i", 0.1442, 0, 0.9982], ["O", "4i", 0.2568, 0, 0.643], ["O", "4i", 0.3705, 0, 0.3085]], "relaxed_in": "r²SCAN+U (U = 1 eV on Cr and 1 eV on V)", "starting_structure": "a calculated one from the Open Quantum Materials Database"}, "values": {"filled_shells": {"Cr 3d": {"electrons_per_atom": 4.0, "centre_eV": -2.69, "lower_mark_eV": -5.9, "upper_mark_eV": -0.4}, "V 3d": {"electrons_per_atom": 2.9, "centre_eV": -4.65, "lower_mark_eV": -6.1, "upper_mark_eV": -2.0}, "O 2p": {"electrons_per_atom": 4.8, "centre_eV": -3.93, "lower_mark_eV": -6.0, "upper_mark_eV": -1.7}}, "shares_within_0.3_eV_of_the_valence_band_top_percent": {"Cr 3d": 53, "O 2p": 40, "V 3d": 4, "the rest": 3}, "shares_within_0.3_eV_of_the_conduction_band_bottom_percent": {"V 3d": 71, "O 2p": 19, "Cr 3d": 6, "the rest": 4}, "shares_of_the_highest_filled_state_percent": {"Cr 3d": 58, "O 2p": 34, "V 3d": 5, "the rest": 3}, "shares_of_the_lowest_empty_state_percent": {"V 3d": 71, "O 2p": 15, "Cr 3d": 8, "the rest": 6}, "other_spins_edge_below_the_valence_band_top_eV": 1.51, "other_spins_edge_above_the_conduction_band_bottom_eV": 0.16, "top_and_bottom_have_opposite_spins": false}, "ground_state": {"method": "r²SCAN+U", "program": "our DFT code", "energy_above_hull_meV_per_atom": 31, "magnetic_order": "ferromagnetic"}, "notes_on_the_results": {"notes": ["The remaining notes are on the crystal's structure and ground state.", "The crystal lies 31 meV per atom above another structure of this formula, a measured one (COD 1537316) in space group Cmcm."]}, "run_times": {"this_property": ["Our DFT code, r²SCAN+U single point with density of states (12 atoms, 196 k-points, 2,304-point k-mesh for the density of states, spin-polarised): 48 s on 16 vCPUs (AMD EPYC)."]}}